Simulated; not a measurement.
{"series": "O in place of the N on the dangling bonds in a stack of Si₃N₄ on the polar faces of Al₀.₂₅Ga₀.₇₅N", "what_changes": "the site", "about": "These values are gathered from the members' own records, and the series may have further members that aren't given here. A pair of members is compared in the methods that have both. The methods disagree on it if two put it in opposite orders, each by more than any stated margin, and it's otherwise too close to tell if one is within that margin. Signs are counted likewise. A percentage is null where the mean size is within the margin. Agreement between methods doesn't show that they're right.", "quantities": [{"quantity": "the energy that passivation takes up, in eV, with atoms exchanged with their elements and the Fermi level at mid-gap in Al₀.₂₅Ga₀.₇₅N", "methods_and_checks": ["Plane-wave PAW DFT, with waves that fade out about a cutoff of 510 eV and end at 561, the one k-point (¼, ¼, ¼) and 0.01 eV of Gaussian smearing. The meta-GGA r²SCAN and the screened hybrid HSE06 each relaxed all the atoms, at a fixed lattice. The learned potential PET-MAD proposed the forms. Each defect is in its lowest held charge, and a group such as OH is whole unless a note says otherwise. A layer's band edges are calculated apart, in the same functional on a k-mesh, and lined up by the potential at its inner atoms. They are the bulk material's, and lack a thin layer's confinement, though a monolayer's are those of the lone sheet. A crystal's have r²SCAN's shift from spin–orbit coupling, which nothing else has, and a glass's lie in the tails of its bands. Against 10 measured activation energies of H₂'s reaction with dangling bonds and of the H's loss, with zero-point terms, HSE06 was 0.35 eV off on average (16% of their size). That missed our marks, but beat predicting no change between like cases. The others' mean misses were: HISS 0.36 eV (17%), r²SCAN 0.39 eV (18%). At the Si and Ge of a channel, its barriers counted from H₂ in the gas were on average 0.33 eV too low (21%), and its energies to free an H atom 0.48 eV too high (18%). Some of the measured barriers count from H₂ dissolved in the oxide, which could move that first error by 0.1 eV (6%) either way. Those are all in Si, SiGe, SiC or SiO₂, and no other material's, passivant's or step's energy was checked. r²SCAN's anharmonic X–H stretches were on average 2.6% from 12 measured ones, some of them on free surfaces. That failed our check, as it did no better between like cases than predicting no change. Against 10 measured levels of dangling bonds at Si and SiC under SiO₂, HSE06 was 0.58 eV off on average (28% of the gap). That failed our check, as it did no better between like cases than predicting no change. On Si its +1/0 levels were on average 0.31 eV too low (28%), and its 0/−1 levels 0.13 eV too high (12%). On SiC those of a C adatom over a second-layer C, which may not be the measured centre, were 2.01 eV too high (62%). On the hollow site, which was tried afterwards, its +1/0 level was 0.43 eV too low (13%), and its 0/−1 level 0.92 eV too high (28%). Against 46 measured levels of main-group defects in bulk crystals, placed in the middle of such stacks' channels, HSE06 gave a value for 43, and was 0.13 eV off on average (7% of the gap). That missed our marks, but beat predicting no change between like cases. Against 24 measured levels of transition metals placed likewise, HSE06 was 0.18 eV off on average (13% of the gap). That passed our check. Against 9 measured levels in insulators, which are less surely assigned, HSE06 gave a value for 7, and was 0.54 eV off on average (8% of the insulator's calculated gap), mostly too low. That missed our marks, but beat predicting no change between like cases. Against 36 measured valence offsets at insulators, HSE06 was 0.73 eV off on average (36% of their size), mostly too low. That missed our marks, but beat predicting no change between like cases. HSE06's isotropic hyperfine couplings were a median of 22% from 9 measured ones. That missed our marks, but beat predicting no change between like cases. For Si₃N₄ on the polar faces of Al₀.₂₅Ga₀.₇₅N, the HSE06 barrier for holes from Al₀.₂₅Ga₀.₇₅N into amorphous Si₃N₄, at its (0001) face, is 0.83 eV (19% of the latter layer's calculated gap) under one laboratory's measurement. For Si₃N₄ on the polar faces of Al₀.₂₅Ga₀.₇₅N, the HSE06 barrier for electrons from Al₀.₂₅Ga₀.₇₅N into amorphous Si₃N₄, at its (0001) face, is 0.70 eV (94%) over one laboratory's measurement. At the nitride's K centre (a dangling bond on Si with three N behind it), HSE06 had the neutral's spin on that Si, as measured, at 6 of 6 sites, and the measured negative U at 2 of 6 sites (with no value at 1). The mean of its two levels was 1.22 eV too low (27% of the gap). This is no independent check. "], "members": [{"member": "a dangling bond on N, backed by three Ga, at H174, 1.0 Å into the Al₀.₂₅Ga₀.₇₅N from interface 2, the N face, (000-1), of Al₀.₂₅Ga₀.₇₅N under Si₃N₄", "note": "At mid-gap HSE06 has the charge −1 when bare, and 0 with the passivant.", "HSE06": -4.0, "HISS": -4.08, "r²SCAN": -3.83}, {"member": "a dangling bond on N, backed by two Al and one Ga, at H162, 1.0 Å into the Al₀.₂₅Ga₀.₇₅N from interface 2, the N face, (000-1), of Al₀.₂₅Ga₀.₇₅N under Si₃N₄", "note": "At mid-gap HSE06 has the charge −1 when bare, and 0 with the passivant.", "HSE06": -4.35, "HISS": -4.45, "r²SCAN": -4.18}, {"member": "a dangling bond on N, backed by two Ga and one Al, at H161, 1.0 Å into the Al₀.₂₅Ga₀.₇₅N from interface 2, the N face, (000-1), of Al₀.₂₅Ga₀.₇₅N under Si₃N₄", "note": "At mid-gap HSE06 has the charge −1 when bare, and 0 with the passivant. Bare: In HSE06's charge +1 and −1 every held start rebonded, so that the defect left the site at which it was made, or spread into the glass. A level to a charge that stayed includes that rearrangement, which needn't be undone when the carrier returns. Bare: In r²SCAN charge 0 lies 0.50 eV lower, by its relaxation alone, once the defect has moved to a site nearby, which isn't counted here. Bare: In HSE06's charge +1 the stack's own anions have bonded to each other (N173–N237), which takes two holes. A level that makes such a bond may be the stack's own, and the search reaches it beside only some defects.", "HSE06": -3.71, "HISS": -3.85, "r²SCAN": -3.56}, {"member": "a dangling bond on N, backed by two Ga and one Al, at H163, 1.1 Å into the Al₀.₂₅Ga₀.₇₅N from interface 2, the N face, (000-1), of Al₀.₂₅Ga₀.₇₅N under Si₃N₄", "note": "At mid-gap HSE06 has the charge −1 when bare, and 0 with the passivant.", "HSE06": -4.21, "HISS": -4.29, "r²SCAN": -4.03}, {"member": "a dangling bond on N, backed by two Ga and one Al, at H164, 1.1 Å into the Al₀.₂₅Ga₀.₇₅N from interface 2, the N face, (000-1), of Al₀.₂₅Ga₀.₇₅N under Si₃N₄", "note": "At mid-gap HSE06 has the charge −1 when bare, and 0 with the passivant.", "HSE06": -4.37, "HISS": -4.46, "r²SCAN": -4.19}, {"member": "a dangling bond on N, backed by two Si and one Al, at H154, 1.1 Å into the amorphous Si₃N₄ from interface 1, the metal face, (0001), of Al₀.₂₅Ga₀.₇₅N under Si₃N₄", "note": "At mid-gap HSE06 has the charge −1 when bare, and 0 with the passivant. ", "HSE06": -3.44, "HISS": -3.56, "r²SCAN": -3.29}, {"member": "a dangling bond on N, backed by two Si and one Ga, at H152, 1.1 Å into the amorphous Si₃N₄ from interface 1, the metal face, (0001), of Al₀.₂₅Ga₀.₇₅N under Si₃N₄", "note": "At mid-gap HSE06 has the charge −1 when bare, and 0 with the passivant.", "HSE06": -3.92, "HISS": -4.07, "r²SCAN": -3.78}, {"member": "a dangling bond on N, backed by two Si and one Ga, at H156, 1.3 Å into the amorphous Si₃N₄ from interface 1, the metal face, (0001), of Al₀.₂₅Ga₀.₇₅N under Si₃N₄", "note": "At mid-gap HSE06 has the charge −1 when bare, and 0 with the passivant. ", "HSE06": -3.32, "HISS": -3.45, "r²SCAN": -3.13}, {"member": "a dangling bond on N, backed by two Si and one Ga, at H158, 1.4 Å into the amorphous Si₃N₄ from interface 1, the metal face, (0001), of Al₀.₂₅Ga₀.₇₅N under Si₃N₄", "note": "At mid-gap HSE06 has the charge −1 when bare, and 0 with the passivant. With the passivant: In HSE06's charge −2 every held start rebonded, so that the defect left the site at which it was made, or spread into the glass. A level to a charge that stayed includes that rearrangement, which needn't be undone when the carrier returns. With the passivant: In HSE06's charge +1 and 0 one of the stack's own H atoms has left its bond (Ga137–H160), which makes another defect. Its energy and levels include that reaction. ", "HSE06": -3.17, "HISS": -3.28, "r²SCAN": -2.96}, {"member": "a dangling bond on N, backed by two Si, at H184, 1.8 Å into the amorphous Si₃N₄ from interface 2, the N face, (000-1), of Al₀.₂₅Ga₀.₇₅N under Si₃N₄", "note": "At mid-gap HSE06 has the charge −1 when bare, and 0 with the passivant. With the passivant: In r²SCAN charge −1 lies 0.90 eV lower, by its relaxation alone, once the defect has moved to a site nearby, which isn't counted here. With the passivant: In HSE06's charge −2 one of the stack's own H atoms has left its bond (N14–H161), which makes another defect. Its energy and levels include that reaction.", "HSE06": -4.34, "HISS": -4.45, "r²SCAN": -4.15}], "agreement": {"margin": 0.05, "all methods": {"on_each_member's_sign": {"agree": 10, "disagree": 0}, "on_each_pair's_order": {"agree": 41, "disagree": 0, "too_close_to_tell": 4}}, "HISS against HSE06": {"on_each_member's_sign": {"agree": 10, "disagree": 0}, "on_each_pair's_order": {"agree": 41, "disagree": 0, "too_close_to_tell": 4}, "mean_difference": -0.111, "mean_absolute_difference_as_percent_of_the_mean_size": 2.9, "mean_absolute_difference_in_changes_between_members_as_percent_of_their_mean_size": 5.4}, "r²SCAN against HSE06": {"on_each_member's_sign": {"agree": 10, "disagree": 0}, "on_each_pair's_order": {"agree": 41, "disagree": 0, "too_close_to_tell": 4}, "mean_difference": 0.173, "mean_absolute_difference_as_percent_of_the_mean_size": 4.5, "mean_absolute_difference_in_changes_between_members_as_percent_of_their_mean_size": 4.8}}}, {"quantity": "the level 0/−1 with the passivant, in eV over the valence edge of Al₀.₂₅Ga₀.₇₅N", "methods_and_checks": ["Plane-wave PAW DFT, with waves that fade out about a cutoff of 510 eV and end at 561, the one k-point (¼, ¼, ¼) and 0.01 eV of Gaussian smearing. The meta-GGA r²SCAN and the screened hybrid HSE06 each relaxed all the atoms, at a fixed lattice. The learned potential PET-MAD proposed the forms. Each defect is in its lowest held charge, and a group such as OH is whole unless a note says otherwise. A layer's band edges are calculated apart, in the same functional on a k-mesh, and lined up by the potential at its inner atoms. They are the bulk material's, and lack a thin layer's confinement, though a monolayer's are those of the lone sheet. A crystal's have r²SCAN's shift from spin–orbit coupling, which nothing else has, and a glass's lie in the tails of its bands. Against 10 measured activation energies of H₂'s reaction with dangling bonds and of the H's loss, with zero-point terms, HSE06 was 0.35 eV off on average (16% of their size). That missed our marks, but beat predicting no change between like cases. The others' mean misses were: HISS 0.36 eV (17%), r²SCAN 0.39 eV (18%). At the Si and Ge of a channel, its barriers counted from H₂ in the gas were on average 0.33 eV too low (21%), and its energies to free an H atom 0.48 eV too high (18%). Some of the measured barriers count from H₂ dissolved in the oxide, which could move that first error by 0.1 eV (6%) either way. Those are all in Si, SiGe, SiC or SiO₂, and no other material's, passivant's or step's energy was checked. r²SCAN's anharmonic X–H stretches were on average 2.6% from 12 measured ones, some of them on free surfaces. That failed our check, as it did no better between like cases than predicting no change. Against 10 measured levels of dangling bonds at Si and SiC under SiO₂, HSE06 was 0.58 eV off on average (28% of the gap). That failed our check, as it did no better between like cases than predicting no change. On Si its +1/0 levels were on average 0.31 eV too low (28%), and its 0/−1 levels 0.13 eV too high (12%). On SiC those of a C adatom over a second-layer C, which may not be the measured centre, were 2.01 eV too high (62%). On the hollow site, which was tried afterwards, its +1/0 level was 0.43 eV too low (13%), and its 0/−1 level 0.92 eV too high (28%). Against 46 measured levels of main-group defects in bulk crystals, placed in the middle of such stacks' channels, HSE06 gave a value for 43, and was 0.13 eV off on average (7% of the gap). That missed our marks, but beat predicting no change between like cases. Against 24 measured levels of transition metals placed likewise, HSE06 was 0.18 eV off on average (13% of the gap). That passed our check. Against 9 measured levels in insulators, which are less surely assigned, HSE06 gave a value for 7, and was 0.54 eV off on average (8% of the insulator's calculated gap), mostly too low. That missed our marks, but beat predicting no change between like cases. Against 36 measured valence offsets at insulators, HSE06 was 0.73 eV off on average (36% of their size), mostly too low. That missed our marks, but beat predicting no change between like cases. HSE06's isotropic hyperfine couplings were a median of 22% from 9 measured ones. That missed our marks, but beat predicting no change between like cases. For Si₃N₄ on the polar faces of Al₀.₂₅Ga₀.₇₅N, the HSE06 barrier for holes from Al₀.₂₅Ga₀.₇₅N into amorphous Si₃N₄, at its (0001) face, is 0.83 eV (19% of the latter layer's calculated gap) under one laboratory's measurement. For Si₃N₄ on the polar faces of Al₀.₂₅Ga₀.₇₅N, the HSE06 barrier for electrons from Al₀.₂₅Ga₀.₇₅N into amorphous Si₃N₄, at its (0001) face, is 0.70 eV (94%) over one laboratory's measurement. At the nitride's K centre (a dangling bond on Si with three N behind it), HSE06 had the neutral's spin on that Si, as measured, at 6 of 6 sites, and the measured negative U at 2 of 6 sites (with no value at 1). The mean of its two levels was 1.22 eV too low (27% of the gap). This is no independent check. "], "members": [{"member": "a dangling bond on N, backed by two Si and one Ga, at H158, 1.4 Å into the amorphous Si₃N₄ from interface 1, the metal face, (0001), of Al₀.₂₅Ga₀.₇₅N under Si₃N₄", "note": "In HSE06 these two charges are never the lowest together. With the passivant: In HSE06's charge −2 every held start rebonded, so that the defect left the site at which it was made, or spread into the glass. A level to a charge that stayed includes that rearrangement, which needn't be undone when the carrier returns. With the passivant: In HSE06's charge +1 and 0 one of the stack's own H atoms has left its bond (Ga137–H160), which makes another defect. Its energy and levels include that reaction. ", "HSE06": 4.16, "HISS": 4.66, "TASK": 3.7, "r²SCAN": 3.5}, {"member": "a dangling bond on N, backed by two Si, at H184, 1.8 Å into the amorphous Si₃N₄ from interface 2, the N face, (000-1), of Al₀.₂₅Ga₀.₇₅N under Si₃N₄", "note": "In HSE06 these two charges are never the lowest together. With the passivant: In r²SCAN charge −1 lies 0.90 eV lower, by its relaxation alone, once the defect has moved to a site nearby, which isn't counted here. With the passivant: In HSE06's charge −2 one of the stack's own H atoms has left its bond (N14–H161), which makes another defect. Its energy and levels include that reaction.", "HSE06": 5.08, "HISS": 5.59, "TASK": 5.03, "r²SCAN": 4.43}], "agreement": {"margin": 0.05, "HISS against HSE06": {"on_each_member's_sign": {"agree": 2, "disagree": 0}, "on_each_pair's_order": {"agree": 1, "disagree": 0}, "mean_difference": 0.505, "mean_absolute_difference_as_percent_of_the_mean_size": 10.9, "mean_absolute_difference_in_changes_between_members_as_percent_of_their_mean_size": 1.1}, "TASK against HSE06": {"on_each_member's_sign": {"agree": 2, "disagree": 0}, "on_each_pair's_order": {"agree": 1, "disagree": 0}, "mean_difference": -0.255, "mean_absolute_difference_as_percent_of_the_mean_size": 5.5, "mean_absolute_difference_in_changes_between_members_as_percent_of_their_mean_size": 44.6}, "r²SCAN against HSE06": {"on_each_member's_sign": {"agree": 2, "disagree": 0}, "on_each_pair's_order": {"agree": 1, "disagree": 0}, "mean_difference": -0.655, "mean_absolute_difference_as_percent_of_the_mean_size": 14.2, "mean_absolute_difference_in_changes_between_members_as_percent_of_their_mean_size": 1.1}}}, {"quantity": "the level 0/−2 with the passivant, in eV over the valence edge of Al₀.₂₅Ga₀.₇₅N", "methods_and_checks": ["Plane-wave PAW DFT, with waves that fade out about a cutoff of 510 eV and end at 561, the one k-point (¼, ¼, ¼) and 0.01 eV of Gaussian smearing. The meta-GGA r²SCAN and the screened hybrid HSE06 each relaxed all the atoms, at a fixed lattice. The learned potential PET-MAD proposed the forms. Each defect is in its lowest held charge, and a group such as OH is whole unless a note says otherwise. A layer's band edges are calculated apart, in the same functional on a k-mesh, and lined up by the potential at its inner atoms. They are the bulk material's, and lack a thin layer's confinement, though a monolayer's are those of the lone sheet. A crystal's have r²SCAN's shift from spin–orbit coupling, which nothing else has, and a glass's lie in the tails of its bands. Against 10 measured activation energies of H₂'s reaction with dangling bonds and of the H's loss, with zero-point terms, HSE06 was 0.35 eV off on average (16% of their size). That missed our marks, but beat predicting no change between like cases. The others' mean misses were: HISS 0.36 eV (17%), r²SCAN 0.39 eV (18%). At the Si and Ge of a channel, its barriers counted from H₂ in the gas were on average 0.33 eV too low (21%), and its energies to free an H atom 0.48 eV too high (18%). Some of the measured barriers count from H₂ dissolved in the oxide, which could move that first error by 0.1 eV (6%) either way. Those are all in Si, SiGe, SiC or SiO₂, and no other material's, passivant's or step's energy was checked. r²SCAN's anharmonic X–H stretches were on average 2.6% from 12 measured ones, some of them on free surfaces. That failed our check, as it did no better between like cases than predicting no change. Against 10 measured levels of dangling bonds at Si and SiC under SiO₂, HSE06 was 0.58 eV off on average (28% of the gap). That failed our check, as it did no better between like cases than predicting no change. On Si its +1/0 levels were on average 0.31 eV too low (28%), and its 0/−1 levels 0.13 eV too high (12%). On SiC those of a C adatom over a second-layer C, which may not be the measured centre, were 2.01 eV too high (62%). On the hollow site, which was tried afterwards, its +1/0 level was 0.43 eV too low (13%), and its 0/−1 level 0.92 eV too high (28%). Against 46 measured levels of main-group defects in bulk crystals, placed in the middle of such stacks' channels, HSE06 gave a value for 43, and was 0.13 eV off on average (7% of the gap). That missed our marks, but beat predicting no change between like cases. Against 24 measured levels of transition metals placed likewise, HSE06 was 0.18 eV off on average (13% of the gap). That passed our check. Against 9 measured levels in insulators, which are less surely assigned, HSE06 gave a value for 7, and was 0.54 eV off on average (8% of the insulator's calculated gap), mostly too low. That missed our marks, but beat predicting no change between like cases. Against 36 measured valence offsets at insulators, HSE06 was 0.73 eV off on average (36% of their size), mostly too low. That missed our marks, but beat predicting no change between like cases. HSE06's isotropic hyperfine couplings were a median of 22% from 9 measured ones. That missed our marks, but beat predicting no change between like cases. For Si₃N₄ on the polar faces of Al₀.₂₅Ga₀.₇₅N, the HSE06 barrier for holes from Al₀.₂₅Ga₀.₇₅N into amorphous Si₃N₄, at its (0001) face, is 0.83 eV (19% of the latter layer's calculated gap) under one laboratory's measurement. For Si₃N₄ on the polar faces of Al₀.₂₅Ga₀.₇₅N, the HSE06 barrier for electrons from Al₀.₂₅Ga₀.₇₅N into amorphous Si₃N₄, at its (0001) face, is 0.70 eV (94%) over one laboratory's measurement. At the nitride's K centre (a dangling bond on Si with three N behind it), HSE06 had the neutral's spin on that Si, as measured, at 6 of 6 sites, and the measured negative U at 2 of 6 sites (with no value at 1). The mean of its two levels was 1.22 eV too low (27% of the gap). This is no independent check. "], "members": [{"member": "a dangling bond on N, backed by two Si and one Ga, at H158, 1.4 Å into the amorphous Si₃N₄ from interface 1, the metal face, (0001), of Al₀.₂₅Ga₀.₇₅N under Si₃N₄", "note": "With the passivant: In HSE06's charge −2 every held start rebonded, so that the defect left the site at which it was made, or spread into the glass. A level to a charge that stayed includes that rearrangement, which needn't be undone when the carrier returns. With the passivant: In HSE06's charge +1 and 0 one of the stack's own H atoms has left its bond (Ga137–H160), which makes another defect. Its energy and levels include that reaction. ", "HSE06": 3.83, "HISS": 4.37, "TASK": 3.5, "r²SCAN": 3.23}, {"member": "a dangling bond on N, backed by two Si, at H184, 1.8 Å into the amorphous Si₃N₄ from interface 2, the N face, (000-1), of Al₀.₂₅Ga₀.₇₅N under Si₃N₄", "note": "With the passivant: In r²SCAN charge −1 lies 0.90 eV lower, by its relaxation alone, once the defect has moved to a site nearby, which isn't counted here. With the passivant: In HSE06's charge −2 one of the stack's own H atoms has left its bond (N14–H161), which makes another defect. Its energy and levels include that reaction.", "HSE06": 3.71, "HISS": 4.21, "TASK": 3.38, "r²SCAN": 3.08}], "agreement": {"margin": 0.05, "HISS against HSE06": {"on_each_member's_sign": {"agree": 2, "disagree": 0}, "on_each_pair's_order": {"agree": 1, "disagree": 0}, "mean_difference": 0.52, "mean_absolute_difference_as_percent_of_the_mean_size": 13.8, "mean_absolute_difference_in_changes_between_members_as_percent_of_their_mean_size": 33.3}, "TASK against HSE06": {"on_each_member's_sign": {"agree": 2, "disagree": 0}, "on_each_pair's_order": {"agree": 1, "disagree": 0}, "mean_difference": -0.33, "mean_absolute_difference_as_percent_of_the_mean_size": 8.8, "mean_absolute_difference_in_changes_between_members_as_percent_of_their_mean_size": 0.0}, "r²SCAN against HSE06": {"on_each_member's_sign": {"agree": 2, "disagree": 0}, "on_each_pair's_order": {"agree": 1, "disagree": 0}, "mean_difference": -0.615, "mean_absolute_difference_as_percent_of_the_mean_size": 16.3, "mean_absolute_difference_in_changes_between_members_as_percent_of_their_mean_size": 25.0}}}, {"quantity": "the level −1/−2 with the passivant, in eV over the valence edge of Al₀.₂₅Ga₀.₇₅N", "methods_and_checks": ["Plane-wave PAW DFT, with waves that fade out about a cutoff of 510 eV and end at 561, the one k-point (¼, ¼, ¼) and 0.01 eV of Gaussian smearing. The meta-GGA r²SCAN and the screened hybrid HSE06 each relaxed all the atoms, at a fixed lattice. The learned potential PET-MAD proposed the forms. Each defect is in its lowest held charge, and a group such as OH is whole unless a note says otherwise. A layer's band edges are calculated apart, in the same functional on a k-mesh, and lined up by the potential at its inner atoms. They are the bulk material's, and lack a thin layer's confinement, though a monolayer's are those of the lone sheet. A crystal's have r²SCAN's shift from spin–orbit coupling, which nothing else has, and a glass's lie in the tails of its bands. Against 10 measured activation energies of H₂'s reaction with dangling bonds and of the H's loss, with zero-point terms, HSE06 was 0.35 eV off on average (16% of their size). That missed our marks, but beat predicting no change between like cases. The others' mean misses were: HISS 0.36 eV (17%), r²SCAN 0.39 eV (18%). At the Si and Ge of a channel, its barriers counted from H₂ in the gas were on average 0.33 eV too low (21%), and its energies to free an H atom 0.48 eV too high (18%). Some of the measured barriers count from H₂ dissolved in the oxide, which could move that first error by 0.1 eV (6%) either way. Those are all in Si, SiGe, SiC or SiO₂, and no other material's, passivant's or step's energy was checked. r²SCAN's anharmonic X–H stretches were on average 2.6% from 12 measured ones, some of them on free surfaces. That failed our check, as it did no better between like cases than predicting no change. Against 10 measured levels of dangling bonds at Si and SiC under SiO₂, HSE06 was 0.58 eV off on average (28% of the gap). That failed our check, as it did no better between like cases than predicting no change. On Si its +1/0 levels were on average 0.31 eV too low (28%), and its 0/−1 levels 0.13 eV too high (12%). On SiC those of a C adatom over a second-layer C, which may not be the measured centre, were 2.01 eV too high (62%). On the hollow site, which was tried afterwards, its +1/0 level was 0.43 eV too low (13%), and its 0/−1 level 0.92 eV too high (28%). Against 46 measured levels of main-group defects in bulk crystals, placed in the middle of such stacks' channels, HSE06 gave a value for 43, and was 0.13 eV off on average (7% of the gap). That missed our marks, but beat predicting no change between like cases. Against 24 measured levels of transition metals placed likewise, HSE06 was 0.18 eV off on average (13% of the gap). That passed our check. Against 9 measured levels in insulators, which are less surely assigned, HSE06 gave a value for 7, and was 0.54 eV off on average (8% of the insulator's calculated gap), mostly too low. That missed our marks, but beat predicting no change between like cases. Against 36 measured valence offsets at insulators, HSE06 was 0.73 eV off on average (36% of their size), mostly too low. That missed our marks, but beat predicting no change between like cases. HSE06's isotropic hyperfine couplings were a median of 22% from 9 measured ones. That missed our marks, but beat predicting no change between like cases. For Si₃N₄ on the polar faces of Al₀.₂₅Ga₀.₇₅N, the HSE06 barrier for holes from Al₀.₂₅Ga₀.₇₅N into amorphous Si₃N₄, at its (0001) face, is 0.83 eV (19% of the latter layer's calculated gap) under one laboratory's measurement. For Si₃N₄ on the polar faces of Al₀.₂₅Ga₀.₇₅N, the HSE06 barrier for electrons from Al₀.₂₅Ga₀.₇₅N into amorphous Si₃N₄, at its (0001) face, is 0.70 eV (94%) over one laboratory's measurement. At the nitride's K centre (a dangling bond on Si with three N behind it), HSE06 had the neutral's spin on that Si, as measured, at 6 of 6 sites, and the measured negative U at 2 of 6 sites (with no value at 1). The mean of its two levels was 1.22 eV too low (27% of the gap). This is no independent check. "], "members": [{"member": "a dangling bond on N, backed by two Si and one Ga, at H158, 1.4 Å into the amorphous Si₃N₄ from interface 1, the metal face, (0001), of Al₀.₂₅Ga₀.₇₅N under Si₃N₄", "note": "In HSE06 these two charges are never the lowest together. With the passivant: In HSE06's charge −2 every held start rebonded, so that the defect left the site at which it was made, or spread into the glass. A level to a charge that stayed includes that rearrangement, which needn't be undone when the carrier returns. With the passivant: In HSE06's charge +1 and 0 one of the stack's own H atoms has left its bond (Ga137–H160), which makes another defect. Its energy and levels include that reaction. ", "HSE06": 3.51, "HISS": 4.07, "TASK": 3.3, "r²SCAN": 2.95}, {"member": "a dangling bond on N, backed by two Si, at H184, 1.8 Å into the amorphous Si₃N₄ from interface 2, the N face, (000-1), of Al₀.₂₅Ga₀.₇₅N under Si₃N₄", "note": "In HSE06 these two charges are never the lowest together. With the passivant: In r²SCAN charge −1 lies 0.90 eV lower, by its relaxation alone, once the defect has moved to a site nearby, which isn't counted here. With the passivant: In HSE06's charge −2 one of the stack's own H atoms has left its bond (N14–H161), which makes another defect. Its energy and levels include that reaction.", "HSE06": 2.35, "HISS": 2.83, "TASK": 1.72, "r²SCAN": 1.74}], "agreement": {"margin": 0.05, "HISS against HSE06": {"on_each_member's_sign": {"agree": 2, "disagree": 0}, "on_each_pair's_order": {"agree": 1, "disagree": 0}, "mean_difference": 0.52, "mean_absolute_difference_as_percent_of_the_mean_size": 17.7, "mean_absolute_difference_in_changes_between_members_as_percent_of_their_mean_size": 6.9}, "TASK against HSE06": {"on_each_member's_sign": {"agree": 2, "disagree": 0}, "on_each_pair's_order": {"agree": 1, "disagree": 0}, "mean_difference": -0.42, "mean_absolute_difference_as_percent_of_the_mean_size": 14.3, "mean_absolute_difference_in_changes_between_members_as_percent_of_their_mean_size": 36.2}, "r²SCAN against HSE06": {"on_each_member's_sign": {"agree": 2, "disagree": 0}, "on_each_pair's_order": {"agree": 1, "disagree": 0}, "mean_difference": -0.585, "mean_absolute_difference_as_percent_of_the_mean_size": 20.0, "mean_absolute_difference_in_changes_between_members_as_percent_of_their_mean_size": 4.3}}}]}